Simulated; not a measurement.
{"formula": "SrPd2Bi2", "space_group": "P2_1/m", "property": "plasma frequency and Fermi velocity", "method": {"name": "r²SCAN+rVV10", "program": "The DFT code and BoltzTraP2 26.3.1", "known_error": "In our tests on 28 metals, its plasma frequencies missed the measured ones by 13% in the median and were mostly too high, most of all in the magnets Fe and FeSn, at 1.7 and 2.6 times the measured."}, "notes": ["BoltzTraP2 interpolated the bands from 4809 irreducible k-points. The sums over the Fermi surface are at 300 K, without spin–orbit coupling. The plasma frequency is Drude's, unscreened. All electrons are taken to have one mean free path λ, which isn't calculated. Correlations that make electrons heavier are left out."], "values": {"plasma_frequency_eV": 3.95, "rms_fermi_velocity_1e5_m_per_s": 5.93, "resistivity_times_mean_free_path_1e-16_ohm_m2": 19.9, "lowest_plasma_frequency_eV": 2.85, "highest_plasma_frequency_eV": 4.4, "resistivity_times_mean_free_path_along_best_axis_1e-16_ohm_m2": 16.0, "resistivity_times_mean_free_path_along_worst_axis_1e-16_ohm_m2": 35.5}, "structure": {"cell": {"a": 4.898, "b": 4.765, "c": 10.77, "beta": 91.87}, "sites": [["Sr", "2e", 0.2387, 0.25, 0.238], ["Pd", "2e", 0.2538, 0.25, 0.6292], ["Pd", "2e", 0.8103, 0.25, 0.0001], ["Bi", "2e", 0.2924, 0.25, 0.8795], ["Bi", "2e", 0.7484, 0.25, 0.5041]], "relaxed_in": "r²SCAN+rVV10", "starting_structure": "a calculated one from the Materials Project"}, "ground_state": {"method": "r²SCAN+rVV10", "program": "dft", "energy_above_hull_meV_per_atom": 0, "magnetic_order": "none"}, "notes_on_the_results": {"notes": ["The plasma frequency is 4.40 eV along b, 4.40 at 4° from the normal to the bc plane and 2.85 at 4° from c, with a root mean square of 3.95.", "The resistivity times λ is 16.0 × 10⁻¹⁶ Ω m² along b, 16.6 at 4° from the normal to the bc plane and 35.5 at 4° from c, with a harmonic mean of 19.9."]}, "run_times": {"this_property": ["r²SCAN+rVV10 single point with band energies, 13 runs (10 atoms, 168 k-points): from 13 s (bands at 232 k-points) to 43 s (bands at 1,202 k-points) on 16 vCPUs, summing to 5.9 min.", "BoltzTraP2, band interpolation and Boltzmann transport, 4 runs (10 atoms, 5 bands): from 2 s (88 irreducible k-points) to 9 s (1,700 irreducible k-points) on 4 vCPUs (AMD EPYC), summing to 17 s.", "BoltzTraP2, band interpolation and Boltzmann transport (10 atoms, 5 bands, 4,809 irreducible k-points): 73 s on 32 vCPUs (AMD EPYC).", "Together these used 2.2 vCPU-hours."]}}